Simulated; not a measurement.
{"formula": "ErPdBi", "space_group": "F-43m", "property": "the elastic constants, and the bulk, shear and Young's moduli", "method": {"name": "small strains, starting from the crystal as relaxed in PBEsol", "program": "our DFT code", "run_in": "PBEsol", "as_run": ["Our DFT code strained the relaxed crystal, in PBEsol."], "in_general": "The cell is strained slightly along each independent direction, its atoms are relaxed, and the elastic constants are read from the stresses, in the ground state's own method and magnetic order. The moduli are Hill's means for a dense polycrystal at 0 K. They say how a perfect crystal gives at first, and nothing of when it yields or breaks. Our DFT code, VASP or ABINIT gives the forces and stresses, and our own scripts fit the constants to them. Outside our DFT code they also relax the atoms, and they correct VASP's stress for its cutoff.", "caveats": ["Our PAW files hold the 4f electrons of Er in the core, as those of a trivalent ion, so its 4f moments and levels are left out unless a method treats that shell by name."]}, "notes": ["Our DFT code strained the relaxed crystal, in PBEsol."], "values": {"bulk_modulus_in_GPa": 93, "shear_modulus_in_GPa": 43, "Young's_modulus_in_GPa": 112}, "structure": {"cell": {"a": 6.582}, "sites": [["Er", "4a", 0, 0, 0], ["Pd", "4c", 0.25, 0.25, 0.25], ["Bi", "4b", 0.5, 0.5, 0.5]], "relaxed_in": "PBEsol", "starting_structure": "a calculated one from the Materials Project"}, "notes_on_the_results": {"notes": ["Elastic constants in GPa (atoms relaxed under strains of about 2%): C₁₁ = 147, C₁₂ = 65.4, C₄₄ = 45.1.", "A polycrystal, by Hill's mean: bulk modulus 92.5 GPa, shear modulus 43.3 GPa, Young's modulus 112 GPa, Poisson's ratio 0.30."]}, "run_times": {"this_calculation": ["Our DFT code, PBEsol relaxation in a fixed cell for the elastic constants, 2 runs (3 atoms, 16×16×16 k-mesh, 4 steps): 19 to 26 s each on 16 vCPUs (AMD EPYC)."]}}